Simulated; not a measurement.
{"conductor": "TaSi2 (C40)", "space_group": "P6_222 (180)", "shape": "a free-standing (10-11) film with both faces ending in Si that, as cut, lies 0.67 Å above the next layer, of Si", "atoms_in_the_bare_cut's_repeat": "Ta6Si14", "nominal_thickness_nm_at_r²SCAN's_lattice": 0.78, "series": ["The (10-11) films of TaSi2 (C40) with both faces ending in Si that, as cut, lies 0.67 Å above the next layer, of Si", "Conductors' bare films of about 0.7 nm in thickness"], "about": "The ballistic conductance counts the channels that are open along the current, with the atoms at rest. It's the most that this perfect periodic structure could pass, with ideal contacts, and isn't a resistivity: a real line conducts far less once it's longer than a mean free path, and roughness can scatter its surface's states most.", "method": "Plane-wave PAW DFT in VASP, in r²SCAN, PBEsol, RPBE and PBEsol+SOC, at 450 eV, with the datasets Si and Ta_pv, about 15 Å of vacuum and no dipole correction. The structure is r²SCAN's, and in PBEsol and RPBE it's scaled evenly to that method's own bulk volume, without being relaxed again. PBEsol+SOC adds spin–orbit coupling to PBEsol's converged potential, without further self-consistency. The self-consistent run, which gives the work function, has a Gaussian smearing of 0.06 eV, and k-points that span 60 Å or more. In its fixed potential we took the bands and their slopes at 60 k-points in r²SCAN. Our own script then continued each level linearly across its cell of that mesh, found the chemical potential at 300 K, and averaged the number of open channels over the electrons' energies. The bulk's values are calculated likewise, along the same direction. The nominal thickness is that of a layer that holds the conductor's atoms at the bulk's mean volume for an atom. The excess energy is at 0 K, over as much of the bulk crystal as its atoms make, with the rest as diamond Si. That is a lower bound, as the conductor may form a richer compound before it can stand beside that element. 1 fΩ m² is 10⁻¹⁵ Ω m², and one quantum is 77.5 µS.", "structure_found_by": "It's a flat cut through the crystal. It keeps r²SCAN's bulk lattice along its plane, in the shortest repeat. PBEsol relaxed all its atoms, both as cut and from a shaken start with no symmetry. The shaken one ended no lower, to within 7 meV, so r²SCAN then relaxed the other. Longer repeats and other packings weren't searched, so it needn't be the lowest form, and a real film might reconstruct or break up. r²SCAN's relaxation has 0.1 eV of smearing, and k-points that span 40 Å or more. With those it also tried a start with parallel moments and one with mixed signs. No moment of 0.1 μB stayed that lowers the cell by 3 meV, so the final runs start with no spin.", "tests": "Our sums gave free electrons' exact conductance within 1% in one, two and three dimensions, but they can miscount at a node or a small gap, usually upwards, unless the mesh there is very fine. Several metals' bulk conductances are within about 1% of those that a second code, our DFT code, gave by another method, and CoSi's and CuAl2's within 3%. A finer mesh moved most tested bulks' by at most about 1%. In seven films, of Cu, Ru, Mo, NiAl, MoP, CoSi and NbAs, a cutoff of 600 eV, 5 Å more vacuum, denser k-points or a finer mesh for the bands moved r²SCAN's conductance by at most 1.1%, its excess energy by 0.4% and its work function by 0.03 eV (0.7%). ", "lab_check": "The conductance hasn't been checked against measurements. The work functions missed our check, on 24 clean faces of ten elements, in films of 1.5 nm or more, against Derry, Kern and Worth's recommended values (as arXiv:1902.07811 quotes them). On average r²SCAN's were 0.28 eV (5.9%) off, PBEsol's 0.20 eV (4.2%) and RPBE's 0.41 eV (8.7%), mostly too low, where our mark was 5%. Their changes between faces were 38 to 43% off, against a mark of 35%, though about 89% had the right sign.", "results": {"r²SCAN": {"ballistic_conductance_along": {"[1-210]": {"in_quanta_of_2e2_over_h_per_nm_of_width": 2.06, "per_area_of_the_cross_section_per_fOhm_m2": 0.205, "the_bulk's_per_fOhm_m2": 0.373, "over_the_bulk's": 0.55, "quanta_with_the_chemical_potential_shifted_by_eV": {"-0.2": 2.57, "-0.1": 2.5, "+0.1": 1.51, "+0.2": 1.96}}, "[11-2-3]": {"in_quanta_of_2e2_over_h_per_nm_of_width": 1.9, "per_area_of_the_cross_section_per_fOhm_m2": 0.19, "the_bulk's_per_fOhm_m2": 0.375, "over_the_bulk's": 0.506, "quanta_with_the_chemical_potential_shifted_by_eV": {"-0.2": 1.6, "-0.1": 1.57, "+0.1": 2.36, "+0.2": 3.46}}}, "density_of_states_at_the_chemical_potential_per_eV_and_atom_of_the_conductor": 0.455, "the_bulk's_density_of_states": 0.301, "work_function_eV": 5.08, "excess_energy_eV_per_atom": 0.493, "excess_energy_per_nominal_surface_J_m2": 2.13}, "PBEsol": {"lengths_scaled_by": 0.9975, "ballistic_conductance_along": {"[1-210]": {"in_quanta_of_2e2_over_h_per_nm_of_width": 1.87, "per_area_of_the_cross_section_per_fOhm_m2": 0.186, "the_bulk's_per_fOhm_m2": 0.374, "over_the_bulk's": 0.498, "quanta_with_the_chemical_potential_shifted_by_eV": {"-0.2": 2.73, "-0.1": 2.52, "+0.1": 1.58, "+0.2": 1.9}}, "[11-2-3]": {"in_quanta_of_2e2_over_h_per_nm_of_width": 1.97, "per_area_of_the_cross_section_per_fOhm_m2": 0.197, "the_bulk's_per_fOhm_m2": 0.381, "over_the_bulk's": 0.516, "quanta_with_the_chemical_potential_shifted_by_eV": {"-0.2": 1.9, "-0.1": 1.63, "+0.1": 2.68, "+0.2": 3.4}}}, "density_of_states_at_the_chemical_potential_per_eV_and_atom_of_the_conductor": 0.475, "the_bulk's_density_of_states": 0.326, "work_function_eV": 5.04, "excess_energy_eV_per_atom": 0.507, "excess_energy_per_nominal_surface_J_m2": 2.2}, "RPBE": {"lengths_scaled_by": 1.0097, "ballistic_conductance_along": {"[1-210]": {"in_quanta_of_2e2_over_h_per_nm_of_width": 1.94, "per_area_of_the_cross_section_per_fOhm_m2": 0.191, "the_bulk's_per_fOhm_m2": 0.37, "over_the_bulk's": 0.518, "quanta_with_the_chemical_potential_shifted_by_eV": {"-0.2": 2.66, "-0.1": 2.47, "+0.1": 1.61, "+0.2": 1.88}}, "[11-2-3]": {"in_quanta_of_2e2_over_h_per_nm_of_width": 1.93, "per_area_of_the_cross_section_per_fOhm_m2": 0.19, "the_bulk's_per_fOhm_m2": 0.372, "over_the_bulk's": 0.512, "quanta_with_the_chemical_potential_shifted_by_eV": {"-0.2": 1.74, "-0.1": 1.54, "+0.1": 2.76, "+0.2": 3.44}}}, "density_of_states_at_the_chemical_potential_per_eV_and_atom_of_the_conductor": 0.505, "the_bulk's_density_of_states": 0.338, "work_function_eV": 4.91, "excess_energy_eV_per_atom": 0.431, "excess_energy_per_nominal_surface_J_m2": 1.83}, "PBEsol+SOC": {"lengths_scaled_by": 0.9975, "ballistic_conductance_along": {"[1-210]": {"in_quanta_of_2e2_over_h_per_nm_of_width": 1.73, "per_area_of_the_cross_section_per_fOhm_m2": 0.173, "the_bulk's_per_fOhm_m2": 0.372, "over_the_bulk's": 0.465, "quanta_with_the_chemical_potential_shifted_by_eV": {"-0.2": 2.7, "-0.1": 2.19, "+0.1": 1.49, "+0.2": 1.82}}, "[11-2-3]": {"in_quanta_of_2e2_over_h_per_nm_of_width": 1.9, "per_area_of_the_cross_section_per_fOhm_m2": 0.19, "the_bulk's_per_fOhm_m2": 0.378, "over_the_bulk's": 0.503, "quanta_with_the_chemical_potential_shifted_by_eV": {"-0.2": 1.75, "-0.1": 1.52, "+0.1": 2.45, "+0.2": 3.17}}}, "density_of_states_at_the_chemical_potential_per_eV_and_atom_of_the_conductor": 0.461, "the_bulk's_density_of_states": 0.339}}, "agreement_on_the_conductance_per_area": {"[1-210]": {"range_across_methods_as_percent_of_their_mean": 17, "it_is": "below the bulk's in every method"}, "[11-2-3]": {"range_across_methods_as_percent_of_their_mean": 4, "it_is": "below the bulk's in every method"}}, "inside_the_film": {"about": "In r²SCAN. The shares of the conductance along [1-210] weigh each state by its projections on the atoms' spheres, which favour d orbitals.", "layers": 20, "spacings_of_the_top_layers_in_the_bulk_and_here_A": [[0.059, 0.002], [0.613, 0.673], [0.496, 0.479]], "percent_of_the_conductance_by_layer_from_the_top": [["Si", 2.4], ["Si", 3.0], ["Si", 4.3], ["Si", 2.0], ["Ta", 13.8], ["Ta", 11.0], ["Ta", 9.4], ["Si", 1.6], ["Si", 1.0], ["Si", 1.4], ["Si", 1.4], ["Si", 1.0], ["Si", 1.6], ["Ta", 9.4], ["Ta", 11.0], ["Ta", 13.8], ["Si", 2.0], ["Si", 4.3], ["Si", 3.0], ["Si", 2.4]]}, "structure_in_r²SCAN": {"repeat_A": [[4.7827, 0.0, 0.0], [2.3914, 7.7549, 0.0]], "currents'_directions": {"[1-210]": [1.0, 0.0, 0.0], "[11-2-3]": [0.295, -0.956, 0.0]}, "atoms_A": [["Si", 3.686, 4.456, 7.56], ["Si", 3.327, 6.841, 7.562], ["Si", 2.412, 9.385, 8.234], ["Si", 1.201, 6.466, 8.714], ["Ta", 1.263, 3.887, 8.723], ["Ta", 4.75, 8.667, 9.279], ["Ta", 3.616, 5.745, 9.974], ["Si", -1.144, 3.152, 9.815], ["Si", 2.387, 7.972, 10.345], ["Si", 3.551, 10.181, 11.013], ["Si", 1.159, 4.965, 11.087], ["Si", 4.778, 7.173, 11.755], ["Si", 3.639, 4.238, 12.285], ["Ta", 1.224, 9.4, 12.126], ["Ta", 2.359, 6.478, 12.821], ["Ta", 1.263, 3.503, 13.377], ["Si", 3.593, 8.679, 13.386], ["Si", 0.021, 5.76, 13.866], ["Si", 0.936, 8.304, 14.538], ["Si", -1.096, 2.934, 14.54]]}, "run_times": ["r²SCAN relaxation of a bulk crystal, in VASP, 4 runs (2 to 9 atoms): 14 to 241 s each on 16 vCPUs (AMD EPYC, Intel Xeon).", "r²SCAN bands of a bulk crystal, in VASP (9 atoms): 383 s on 32 vCPUs (Intel Xeon).", "PBEsol relaxation of a bulk crystal, in VASP, 4 runs (2 to 9 atoms): 5 to 92 s each on 16 vCPUs (AMD EPYC, Intel Xeon).", "PBEsol bands of a bulk crystal, in VASP (9 atoms): 187 s on 32 vCPUs (AMD EPYC).", "RPBE relaxation of a bulk crystal, in VASP, 4 runs (2 to 9 atoms): 10 to 143 s each on 16 vCPUs (AMD EPYC, Intel Xeon).", "RPBE bands of a bulk crystal, in VASP (9 atoms): 181 s on 32 vCPUs (AMD EPYC).", "PBEsol bands with spin–orbit coupling of a bulk crystal, in VASP (9 atoms): 596 s on 32 vCPUs (AMD EPYC).", "PBEsol relaxation of a film, in VASP, 2 runs (20 atoms): 494 to 558 s each on 32 vCPUs (AMD EPYC).", "r²SCAN relaxation of a film, in VASP (20 atoms): 1,731 s on 32 vCPUs (AMD EPYC).", "r²SCAN single point of a film, in VASP, 2 runs (20 atoms): 779 to 1,558 s each on 32 vCPUs (AMD EPYC, Intel Xeon).", "r²SCAN bands of a film, in VASP (20 atoms): 1,553 s on 32 vCPUs (AMD EPYC).", "r²SCAN single point of a bulk crystal, in VASP, 2 runs (2 to 9 atoms): 27 to 887 s each on 16 vCPUs (AMD EPYC, Intel Xeon).", "PBEsol bands of a film, in VASP (20 atoms): 517 s on 32 vCPUs (AMD EPYC).", "PBEsol single point of a bulk crystal, in VASP, 2 runs (2 to 9 atoms): 9 to 434 s each on 16 vCPUs (Intel Xeon).", "RPBE bands of a film, in VASP (20 atoms): 916 s on 32 vCPUs (AMD EPYC).", "RPBE single point of a bulk crystal, in VASP, 2 runs (2 to 9 atoms): 9 to 592 s each on 16 vCPUs (AMD EPYC).", "PBEsol bands with spin–orbit coupling of a film, in VASP (20 atoms): 1,794 s on 32 vCPUs (Intel Xeon)."]}